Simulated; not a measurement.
{"material": "amorphous Hf₀.₇Si₀.₃O₂ on Ge", "family": "amorphous insulators on silicon, germanium and other cubic channels", "design": {"channel": "Ge", "host": "Hf", "guest": "Si", "share": 0.3, "nitrogen": 0}, "what": "one periodic stack of amorphous Hf₀.₇Si₀.₃O₂ and Ge(001), with two interfaces", "formula": "Hf30Ge88O102Si13", "method": "A stack is periodic, with two abrupt interfaces on Ge(001), and has no native oxide, interlayer, hydrogen or fixed charge. The insulator has just enough extra anions to take the electrons of the faces' cut bonds. The insulator was melted and quenched between the faces by the learned potential PET-MAD, with every mass set to 25 u, under restraints that keep the channel whole, its back bonds free of anions, the anions apart and the film unpolarised. Then r²SCAN relaxed it for up to about eight steps at one k-point, with the channel's inner planes held, and lined up the two sides by the potentials at their atoms. The insulator's edges are medians over 6 cells of the glass alone, which PET-MAD quenched and r²SCAN relaxed. They are from PBE0 with 1/ε∞ of exact exchange, in one snapshot of PET-MAD's zero-point and 300 K vibrations. The channel's edges are HSE06's at r²SCAN's lattice, with the valence edge raised as spin–orbit coupling raises r²SCAN's. The code is our DFT code, but for the channel's lattice and spin–orbit shift and the glass's ε∞, which are VASP's.", "check_against_measurements": {"summary": "This method failed its check, against internal photoemission from one group on 12 channels and photoemission from seven groups on silicon. Between channels, a change in the insulator's conduction edge over the channel's valence edge was 0.68 eV off (root mean square), where 0.5 was allowed and predicting no change gives 0.70. A change of insulator was 0.69 eV off for electrons, against 0.64, and 0.87 for holes, against 0.92. Without silica, both were about twice as far off as predicting no change. Against internal photoemission, the conduction edges of insulators other than silica lay 0.5 eV too low on silicon, on average, and 0.5 eV too high on germanium. Barriers for holes were 0.7 eV too high on average, and Al₂O₃'s and HfO₂'s on silicon 0.9 to 2.3 eV too high. Nine of the alloy channels weren't compared, SiGe among them. The channel's gap, which the barrier for electrons subtracts, is unchecked, as are the density, the permittivity and the bonds.", "properties": {}}, "caveats": ["The potential feels no long-range field, and it sets where the ions near the interface end up, and so the interface's dipole. Melting eight pairs again in r²SCAN moved their mean barriers by up to 0.7 eV, and the standard errors leave that out.", "A stack has a gap if r²SCAN gives it over 0.3 eV at its one k-point. The others are averaged in, and the mean is unsound if they are the majority.", "By our own rule, a cell is partly crystallised if its cations' strongest Bragg peak is over half a perfect crystal's. Glassy ones have 0.15 to 0.4 of it, and some lie between.", "The hybrid's gaps of these glasses can miss those of real films by about 2 eV either way. Silica's is 9.9 eV against a measured 8.9 (Afanas'ev and Stesmans, 2000)."], "against_photoemission": "This very pair wasn't compared. In the check's HfO₂ on Ge, the insulator's conduction edge over the channel's valence edge is 0.52 eV above one group's measured value, and the barrier for holes is within 0.1 eV of what follows from that group's gap of the insulator. This design may miss by another amount.", "this_stack": {"electron_barrier_ev": 2.914, "hole_barrier_ev": 3.369, "r2scan_gap_at_one_k_point_ev": 0.641}, "mean_of_all_stacks": {"electron_barrier_ev": 3.202, "hole_barrier_ev": 3.081, "percent_with_a_gap": 80.0}, "partly_crystallised": false, "strongest_bragg_peak_of_the_cations": 0.237, "mean_atom_of_the_channel_faces": {"bonds_to_insulator_anions": 2.062, "bonds_to_insulator_cations": 0.0, "bonds_along_the_face": 0.0, "share_with_under_four_bonds": 0.0}, "largest_force_left_ev_angstrom": 0.14, "quench_ps": 13.8, "structure_from_learned_potential": {"lattice_angstrom": [[11.361, 0.0, 0.0], [0.0, 11.361, 0.0], [0.0, 0.0, 32.138]], "sites_fractional": [["Ge", 0.027, 0.989, 0.4522], ["Ge", 0.2899, 0.3101, 0.4424], ["Ge", 0.0163, 0.546, 0.4506], ["Ge", 0.2431, 0.7383, 0.4322], ["Ge", 0.5267, 0.0215, 0.4456], ["Ge", 0.7315, 0.236, 0.4403], ["Ge", 0.506, 0.4967, 0.4325], ["Ge", 0.7119, 0.697, 0.454], ["Ge", 0.1243, 0.3951, 0.402], ["Ge", 0.377, 0.1344, 0.4033], ["Ge", 0.1266, 0.8819, 0.3945], ["Ge", 0.3804, 0.623, 0.3918], ["Ge", 0.6322, 0.3699, 0.3925], ["Ge", 0.8842, 0.1148, 0.406], ["Ge", 0.6304, 0.8653, 0.4056], ["Ge", 0.8688, 0.6304, 0.4021], ["Ge", 0.0023, 0.2508, 0.3589], ["Ge", 0.2559, 0.009, 0.3549], ["Ge", 0.9953, 0.7519, 0.3547], ["Ge", 0.2474, 0.501, 0.352], ["Ge", 0.4984, 0.2472, 0.3533], ["Ge", 0.7544, 0.9954, 0.3583], ["Ge", 0.5061, 0.7574, 0.3543], ["Ge", 0.7568, 0.5032, 0.3538], ["Ge", 0.125, 0.125, 0.3093], ["Ge", 0.375, 0.375, 0.3093], ["Ge", 0.125, 0.625, 0.3093], ["Ge", 0.375, 0.875, 0.3093], ["Ge", 0.625, 0.125, 0.3093], ["Ge", 0.875, 0.375, 0.3093], ["Ge", 0.625, 0.625, 0.3093], ["Ge", 0.875, 0.875, 0.3093], ["Ge", 0.0, 0.0, 0.2651], ["Ge", 0.25, 0.25, 0.2651], ["Ge", 0.0, 0.5, 0.2651], ["Ge", 0.25, 0.75, 0.2651], ["Ge", 0.5, 0.0, 0.2651], ["Ge", 0.75, 0.25, 0.2651], ["Ge", 0.5, 0.5, 0.2651], ["Ge", 0.75, 0.75, 0.2651], ["Ge", 0.125, 0.375, 0.2209], ["Ge", 0.375, 0.125, 0.2209], ["Ge", 0.125, 0.875, 0.2209], ["Ge", 0.375, 0.625, 0.2209], ["Ge", 0.625, 0.375, 0.2209], ["Ge", 0.875, 0.125, 0.2209], ["Ge", 0.625, 0.875, 0.2209], ["Ge", 0.875, 0.625, 0.2209], ["Ge", 0.0, 0.25, 0.1767], ["Ge", 0.25, 0.0, 0.1767], ["Ge", 0.0, 0.75, 0.1767], ["Ge", 0.25, 0.5, 0.1767], ["Ge", 0.5, 0.25, 0.1767], ["Ge", 0.75, 0.0, 0.1767], ["Ge", 0.5, 0.75, 0.1767], ["Ge", 0.75, 0.5, 0.1767], ["Ge", 0.125, 0.125, 0.1326], ["Ge", 0.375, 0.375, 0.1326], ["Ge", 0.125, 0.625, 0.1326], ["Ge", 0.375, 0.875, 0.1326], ["Ge", 0.625, 0.125, 0.1326], ["Ge", 0.875, 0.375, 0.1326], ["Ge", 0.625, 0.625, 0.1326], ["Ge", 0.875, 0.875, 0.1326], ["Ge", 0.0084, 0.9876, 0.09], ["Ge", 0.2645, 0.2419, 0.0901], ["Ge", 0.998, 0.5037, 0.0882], ["Ge", 0.2587, 0.7476, 0.0872], ["Ge", 0.506, 0.9866, 0.0851], ["Ge", 0.7618, 0.2372, 0.0923], ["Ge", 0.5054, 0.4937, 0.0883], ["Ge", 0.7538, 0.746, 0.0848], ["Ge", 0.1389, 0.3765, 0.0538], ["Ge", 0.3859, 0.1205, 0.0421], ["Ge", 0.1346, 0.8744, 0.0429], ["Ge", 0.3866, 0.6223, 0.0437], ["Ge", 0.6392, 0.359, 0.0513], ["Ge", 0.8764, 0.1041, 0.0497], ["Ge", 0.623, 0.8521, 0.0363], ["Ge", 0.8824, 0.6263, 0.0375], ["Ge", 0.019, 0.2352, 0.0198], ["Ge", 0.2279, 0.0317, 1.0], ["Ge", 0.0352, 0.7395, 0.9939], ["Ge", 0.2311, 0.5186, 0.0075], ["Ge", 0.5397, 0.2256, 0.0034], ["Ge", 0.7375, 0.0084, 0.0009], ["Ge", 0.5046, 0.7071, 0.9862], ["Ge", 0.7528, 0.4773, 0.0031], ["O", 0.8097, 0.5297, 0.8257], ["Hf", 0.3189, 0.4742, 0.619], ["Si", 0.7898, 0.4893, 0.8738], ["Si", 0.2105, 0.8639, 0.6146], ["O", 0.9917, 0.5241, 0.7007], ["O", 0.7477, 0.6557, 0.6759], ["O", 0.7823, 0.8407, 0.7266], ["Hf", 0.3976, 0.4528, 0.7169], ["Hf", 0.6577, 0.8195, 0.6804], ["O", 0.2391, 0.0089, 0.945], ["O", 0.5678, 0.3572, 0.8072], ["O", 0.0102, 0.2438, 0.7996], ["O", 0.5469, 0.546, 0.7416], ["O", 0.2141, 0.2985, 0.49], ["Hf", 0.9199, 0.3208, 0.93], ["Si", 0.8156, 0.8535, 0.7757], ["Hf", 0.5791, 0.9491, 0.8406], ["O", 0.2412, 0.826, 0.8967], ["O", 0.8222, 0.3491, 0.8763], ["Hf", 0.1603, 0.7957, 0.517], ["O", 0.8521, 0.7141, 0.7843], ["O", 0.2529, 0.419, 0.678], ["Hf", 0.4659, 0.6956, 0.77], ["O", 0.6986, 0.8992, 0.7998], ["O", 0.7281, 0.1446, 0.6425], ["O", 0.6862, 0.0359, 0.8784], ["O", 0.0245, 0.8824, 0.4927], ["O", 0.1937, 0.961, 0.8068], ["Hf", 0.4546, 0.1823, 0.8864], ["Hf", 0.1793, 0.3101, 0.8135], ["O", 0.8677, 0.1058, 0.8444], ["Si", 0.103, 0.1801, 0.7314], ["O", 0.2931, 0.8096, 0.4781], ["Hf", 0.1106, 0.856, 0.7533], ["O", 0.0387, 0.8103, 0.9446], ["Si", 0.1011, 0.8328, 0.8989], ["Hf", 0.7136, 0.2186, 0.8418], ["O", 0.4936, 0.3074, 0.9599], ["O", 0.716, 0.3986, 0.6402], ["O", 0.9333, 0.3361, 0.9907], ["O", 0.3187, 0.4087, 0.7783], ["O", 0.3468, 0.071, 0.6796], ["O", 0.0516, 0.0579, 0.7499], ["O", 0.5199, 0.8065, 0.7245], ["Hf", 0.2696, 0.3993, 0.906], ["O", 0.562, 0.0444, 0.596], ["O", 0.9387, 0.9152, 0.7917], ["Hf", 0.6667, 0.4854, 0.7846], ["O", 0.1368, 0.1698, 0.6829], ["O", 0.3452, 0.2553, 0.8384], ["O", 0.0921, 0.3266, 0.9182], ["O", 0.0114, 0.2936, 0.722], ["O", 0.3207, 0.3611, 0.5733], ["Hf", 0.2253, 0.5714, 0.7979], ["O", 0.1271, 0.6168, 0.9852], ["Hf", 0.9299, 0.3841, 0.7675], ["O", 0.0079, 0.7734, 0.7144], ["O", 0.3376, 0.8303, 0.6359], ["Si", 0.4347, 0.7476, 0.6108], ["O", 0.6853, 0.5839, 0.582], ["O", 0.8275, 0.8273, 0.8733], ["Hf", 0.5707, 0.4496, 0.9353], ["O", 0.9664, 0.3142, 0.6337], ["O", 0.5702, 0.9886, 0.6792], ["O", 0.4675, 0.3, 0.7269], ["Hf", 0.9021, 0.6936, 0.8481], ["O", 0.7252, 0.9098, 0.6345], ["O", 0.297, 0.2266, 0.9158], ["O", 0.1171, 0.0955, 0.4777], ["O", 0.5915, 0.6373, 0.8134], ["O", 0.6543, 0.5266, 0.884], ["O", 0.8184, 0.1891, 0.5571], ["Si", 0.0801, 0.6395, 0.5954], ["O", 0.4682, 0.4825, 0.6561], ["O", 0.3679, 0.6445, 0.8276], ["O", 0.7549, 0.4112, 0.951], ["O", 0.4736, 0.8188, 0.5706], ["O", 0.7807, 0.3144, 0.793], ["O", 0.7618, 0.3163, 0.486], ["Hf", 0.6395, 0.5493, 0.638], ["O", 0.4767, 0.0527, 0.9247], ["O", 0.942, 0.1509, 0.924], ["O", 0.3908, 0.0664, 0.7712], ["O", 0.1676, 0.9852, 0.6359], ["Hf", 0.8492, 0.9889, 0.8976], ["O", 0.4057, 0.4049, 0.4607], ["O", 0.1176, 0.1475, 0.9863], ["O", 0.2042, 0.4601, 0.8524], ["Si", 0.3353, 0.9748, 0.8077], ["O", 0.2327, 0.8881, 0.5647], ["O", 0.6132, 0.5461, 0.9889], ["O", 0.3694, 0.6265, 0.5982], ["Hf", 0.8095, 0.2749, 0.613], ["O", 0.3277, 0.6123, 0.7455], ["Hf", 0.4405, 0.2518, 0.7847], ["Hf", 0.0231, 0.0706, 0.8159], ["Hf", 0.4985, 0.6335, 0.8692], ["Hf", 0.8825, 0.6547, 0.7179], ["O", 0.6545, 0.1333, 0.9846], ["Hf", 0.3854, 0.9061, 0.9178], ["Si", 0.1083, 0.2139, 0.5061], ["O", 0.4153, 0.8321, 0.9714], ["O", 0.9458, 0.5309, 0.4977], ["Si", 0.2747, 0.2252, 0.5718], ["O", 0.5977, 0.5889, 0.4636], ["O", 0.8378, 0.4029, 0.557], ["O", 0.4325, 0.4663, 0.8912], ["O", 0.2128, 0.2195, 0.7602], ["O", 0.1403, 0.2032, 0.5549], ["O", 0.6051, 0.2761, 0.8885], ["O", 0.5135, 0.8165, 0.8788], ["Hf", 0.1305, 0.1396, 0.9158], ["O", 0.8089, 0.9584, 0.9562], ["O", 0.9784, 0.2697, 0.502], ["Si", 0.6471, 0.0307, 0.636], ["O", 0.2675, 0.878, 0.728], ["O", 0.0775, 0.459, 0.7884], ["O", 0.1408, 0.6528, 0.5504], ["O", 0.1331, 0.713, 0.7866], ["O", 0.1154, 0.7594, 0.6213], ["O", 0.1309, 0.6565, 0.462], ["O", 0.1379, 0.163, 0.8542], ["O", 0.429, 0.8658, 0.7979], ["Si", 0.2311, 0.1018, 0.6542], ["Hf", 0.416, 0.9611, 0.7181], ["O", 0.8056, 0.5013, 0.7451], ["O", 0.8866, 0.5703, 0.8961], ["O", 0.7696, 0.7042, 0.5039], ["O", 0.5431, 0.7201, 0.6429], ["O", 0.2642, 0.2014, 0.6214], ["O", 0.4993, 0.9713, 0.4957], ["O", 0.1347, 0.523, 0.6205], ["O", 0.3883, 0.013, 0.8539], ["O", 0.0443, 0.9673, 0.8863], ["Hf", 0.4549, 0.9845, 0.5533], ["Si", 0.851, 0.2914, 0.5245], ["O", 0.286, 0.4623, 0.9615], ["Hf", 0.0707, 0.4026, 0.669], ["O", 0.0576, 0.7351, 0.8661], ["O", 0.4982, 0.635, 0.9353], ["O", 0.94, 0.6304, 0.5893], ["Hf", 0.8289, 0.5809, 0.5452], ["O", 0.3576, 0.1289, 0.5507], ["O", 0.5614, 0.132, 0.8226], ["O", 0.628, 0.1337, 0.4595]]}, "structure_after_r2scan": {"lattice_angstrom": [[11.361, 0.0, 0.0], [0.0, 11.361, 0.0], [0.0, 0.0, 32.138]], "sites_fractional": [["Ge", 0.0249, 0.9883, 0.4473], ["Ge", 0.2893, 0.3082, 0.44], ["Ge", 0.0099, 0.5398, 0.4471], ["Ge", 0.2391, 0.7338, 0.43], ["Ge", 0.5239, 0.022, 0.4427], ["Ge", 0.7326, 0.2334, 0.4374], ["Ge", 0.5054, 0.4941, 0.4304], ["Ge", 0.7105, 0.6967, 0.4507], ["Ge", 0.1239, 0.3923, 0.4011], ["Ge", 0.3748, 0.133, 0.4025], ["Ge", 0.127, 0.879, 0.3923], ["Ge", 0.3786, 0.6206, 0.3911], ["Ge", 0.6328, 0.3687, 0.3911], ["Ge", 0.8831, 0.1134, 0.4038], ["Ge", 0.6262, 0.8648, 0.405], ["Ge", 0.8659, 0.6277, 0.4002], ["Ge", 0.0025, 0.2496, 0.3575], ["Ge", 0.2558, 0.0081, 0.3533], ["Ge", 0.9937, 0.75, 0.3534], ["Ge", 0.2455, 0.4995, 0.3511], ["Ge", 0.4972, 0.2457, 0.3524], ["Ge", 0.752, 0.9938, 0.3571], ["Ge", 0.5044, 0.7557, 0.3534], ["Ge", 0.7552, 0.5022, 0.352], ["Ge", 0.125, 0.125, 0.3093], ["Ge", 0.375, 0.375, 0.3093], ["Ge", 0.125, 0.625, 0.3093], ["Ge", 0.375, 0.875, 0.3093], ["Ge", 0.625, 0.125, 0.3093], ["Ge", 0.875, 0.375, 0.3093], ["Ge", 0.625, 0.625, 0.3093], ["Ge", 0.875, 0.875, 0.3093], ["Ge", 0.0, 0.0, 0.2651], ["Ge", 0.25, 0.25, 0.2651], ["Ge", 0.0, 0.5, 0.2651], ["Ge", 0.25, 0.75, 0.2651], ["Ge", 0.5, 0.0, 0.2651], ["Ge", 0.75, 0.25, 0.2651], ["Ge", 0.5, 0.5, 0.2651], ["Ge", 0.75, 0.75, 0.2651], ["Ge", 0.125, 0.375, 0.2209], ["Ge", 0.375, 0.125, 0.2209], ["Ge", 0.125, 0.875, 0.2209], ["Ge", 0.375, 0.625, 0.2209], ["Ge", 0.625, 0.375, 0.2209], ["Ge", 0.875, 0.125, 0.2209], ["Ge", 0.625, 0.875, 0.2209], ["Ge", 0.875, 0.625, 0.2209], ["Ge", 0.0, 0.25, 0.1767], ["Ge", 0.25, 0.0, 0.1767], ["Ge", 0.0, 0.75, 0.1767], ["Ge", 0.25, 0.5, 0.1767], ["Ge", 0.5, 0.25, 0.1767], ["Ge", 0.75, 0.0, 0.1767], ["Ge", 0.5, 0.75, 0.1767], ["Ge", 0.75, 0.5, 0.1767], ["Ge", 0.125, 0.125, 0.1326], ["Ge", 0.375, 0.375, 0.1326], ["Ge", 0.125, 0.625, 0.1326], ["Ge", 0.375, 0.875, 0.1326], ["Ge", 0.625, 0.125, 0.1326], ["Ge", 0.875, 0.375, 0.1326], ["Ge", 0.625, 0.625, 0.1326], ["Ge", 0.875, 0.875, 0.1326], ["Ge", 0.0031, 0.9911, 0.0891], ["Ge", 0.2579, 0.2476, 0.089], ["Ge", 0.9941, 0.5072, 0.088], ["Ge", 0.2499, 0.7567, 0.0881], ["Ge", 0.4985, 0.9924, 0.0843], ["Ge", 0.7531, 0.2435, 0.0912], ["Ge", 0.4998, 0.4989, 0.0888], ["Ge", 0.7499, 0.7503, 0.0838], ["Ge", 0.1312, 0.3811, 0.0514], ["Ge", 0.374, 0.1239, 0.0394], ["Ge", 0.126, 0.8761, 0.04], ["Ge", 0.3775, 0.6329, 0.0464], ["Ge", 0.6239, 0.3615, 0.0492], ["Ge", 0.8679, 0.1082, 0.0492], ["Ge", 0.6153, 0.8611, 0.0358], ["Ge", 0.8763, 0.6268, 0.0355], ["Ge", 0.0023, 0.2445, 0.0194], ["Ge", 0.2125, 0.0383, 0.9965], ["Ge", 0.0366, 0.7308, 0.9913], ["Ge", 0.2334, 0.5236, 0.0082], ["Ge", 0.5271, 0.2272, 0.9993], ["Ge", 0.7295, 0.0153, 0.9999], ["Ge", 0.4783, 0.732, 0.9884], ["Ge", 0.7291, 0.4896, 0.0033], ["O", 0.7709, 0.5389, 0.8315], ["Hf", 0.3127, 0.4718, 0.6172], ["Si", 0.7536, 0.491, 0.8788], ["Si", 0.1934, 0.8534, 0.6108], ["O", 0.976, 0.518, 0.699], ["O", 0.7371, 0.6489, 0.6733], ["O", 0.7681, 0.8238, 0.7273], ["Hf", 0.3865, 0.4533, 0.7165], ["Hf", 0.6467, 0.8123, 0.6789], ["O", 0.218, 0.0257, 0.9407], ["O", 0.5626, 0.3509, 0.8033], ["O", 0.0039, 0.2483, 0.7974], ["O", 0.5358, 0.5467, 0.7408], ["O", 0.2158, 0.2945, 0.4879], ["Hf", 0.8887, 0.3329, 0.9305], ["Si", 0.8057, 0.8458, 0.7761], ["Hf", 0.5653, 0.9538, 0.8355], ["O", 0.2228, 0.8358, 0.8943], ["O", 0.787, 0.3513, 0.8773], ["Hf", 0.1444, 0.7885, 0.5125], ["O", 0.8483, 0.7104, 0.787], ["O", 0.2447, 0.4219, 0.6763], ["Hf", 0.4522, 0.6963, 0.7687], ["O", 0.6861, 0.8859, 0.7991], ["O", 0.7396, 0.1397, 0.6438], ["O", 0.6662, 0.0361, 0.8751], ["O", 0.0138, 0.8828, 0.4876], ["O", 0.1819, 0.9647, 0.8058], ["Hf", 0.4255, 0.2005, 0.8916], ["Hf", 0.1739, 0.3129, 0.8129], ["O", 0.8511, 0.1092, 0.8414], ["Si", 0.1001, 0.1759, 0.7316], ["O", 0.2836, 0.8039, 0.4766], ["Hf", 0.0963, 0.8616, 0.7515], ["O", 0.0274, 0.8099, 0.9438], ["Si", 0.082, 0.8363, 0.897], ["Hf", 0.6951, 0.2198, 0.8348], ["O", 0.4834, 0.3013, 0.9526], ["O", 0.7083, 0.3941, 0.6359], ["O", 0.9056, 0.3378, 0.9912], ["O", 0.3031, 0.4143, 0.7763], ["O", 0.3486, 0.0539, 0.6676], ["O", 0.0368, 0.0614, 0.7515], ["O", 0.5039, 0.8052, 0.7214], ["Hf", 0.2306, 0.4295, 0.9108], ["O", 0.5843, 0.0437, 0.5937], ["O", 0.9244, 0.9174, 0.7896], ["Hf", 0.6569, 0.4865, 0.7841], ["O", 0.1363, 0.1357, 0.6864], ["O", 0.3384, 0.2501, 0.8348], ["O", 0.0625, 0.3509, 0.9212], ["O", 0.017, 0.2916, 0.7182], ["O", 0.3149, 0.3518, 0.5736], ["Hf", 0.2109, 0.5757, 0.7954], ["O", 0.1315, 0.6102, 0.9775], ["Hf", 0.9264, 0.3835, 0.7624], ["O", 0.9964, 0.7723, 0.7136], ["O", 0.3193, 0.8158, 0.6324], ["Si", 0.4231, 0.744, 0.6074], ["O", 0.6742, 0.5771, 0.5782], ["O", 0.8096, 0.8279, 0.8745], ["Hf", 0.5246, 0.4749, 0.9417], ["O", 0.9632, 0.3123, 0.6318], ["O", 0.5708, 0.9861, 0.6773], ["O", 0.4522, 0.298, 0.725], ["Hf", 0.8792, 0.6895, 0.8515], ["O", 0.7301, 0.9021, 0.6361], ["O", 0.2648, 0.2605, 0.9151], ["O", 0.1173, 0.0959, 0.4713], ["O", 0.57, 0.6361, 0.8138], ["O", 0.6198, 0.533, 0.8904], ["O", 0.8211, 0.1837, 0.5552], ["Si", 0.0669, 0.6322, 0.5919], ["O", 0.4602, 0.481, 0.6545], ["O", 0.3491, 0.6508, 0.8257], ["O", 0.7236, 0.4215, 0.9521], ["O", 0.4612, 0.8255, 0.5692], ["O", 0.7768, 0.3244, 0.7904], ["O", 0.7607, 0.3098, 0.484], ["Hf", 0.6309, 0.5445, 0.6346], ["O", 0.4495, 0.063, 0.9257], ["O", 0.9219, 0.1639, 0.9215], ["O", 0.3753, 0.0628, 0.7663], ["O", 0.1534, 0.9763, 0.631], ["Hf", 0.8292, 0.9942, 0.8952], ["O", 0.4064, 0.4003, 0.4583], ["O", 0.1005, 0.1566, 0.9854], ["O", 0.1897, 0.463, 0.8516], ["Si", 0.323, 0.9773, 0.8052], ["O", 0.2075, 0.8747, 0.5611], ["O", 0.5909, 0.5668, 0.9912], ["O", 0.3669, 0.6193, 0.5929], ["Hf", 0.8081, 0.271, 0.6108], ["O", 0.3151, 0.616, 0.7432], ["Hf", 0.4359, 0.2401, 0.7821], ["Hf", 0.0085, 0.0739, 0.8157], ["Hf", 0.4753, 0.6435, 0.8686], ["Hf", 0.8701, 0.6548, 0.7168], ["O", 0.6457, 0.1383, 0.9824], ["Hf", 0.3688, 0.9134, 0.9152], ["Si", 0.1085, 0.2093, 0.502], ["O", 0.3866, 0.8537, 0.9724], ["O", 0.9362, 0.5242, 0.4938], ["Si", 0.2646, 0.2174, 0.5732], ["O", 0.5976, 0.5877, 0.4606], ["O", 0.8338, 0.3977, 0.5542], ["O", 0.3998, 0.4854, 0.8928], ["O", 0.2083, 0.2187, 0.7603], ["O", 0.1394, 0.1905, 0.5504], ["O", 0.5781, 0.2619, 0.8781], ["O", 0.4937, 0.8245, 0.8773], ["Hf", 0.1066, 0.1582, 0.9159], ["O", 0.7951, 0.9655, 0.9542], ["O", 0.9783, 0.2656, 0.4992], ["Si", 0.6576, 0.0264, 0.6366], ["O", 0.2507, 0.8864, 0.7239], ["O", 0.0641, 0.4647, 0.7861], ["O", 0.1231, 0.6453, 0.5463], ["O", 0.126, 0.7211, 0.7846], ["O", 0.0987, 0.7492, 0.6192], ["O", 0.1221, 0.6525, 0.4578], ["O", 0.1223, 0.1696, 0.8548], ["O", 0.4146, 0.8665, 0.7955], ["Si", 0.2205, 0.0878, 0.6511], ["Hf", 0.4039, 0.9587, 0.7137], ["O", 0.7992, 0.5101, 0.7471], ["O", 0.8604, 0.5644, 0.9001], ["O", 0.7663, 0.7037, 0.5011], ["O", 0.5337, 0.7192, 0.6389], ["O", 0.231, 0.2021, 0.6218], ["O", 0.4963, 0.9782, 0.4937], ["O", 0.127, 0.5181, 0.6167], ["O", 0.3824, 0.022, 0.85], ["O", 0.021, 0.9676, 0.884], ["Hf", 0.4703, 0.9905, 0.5528], ["Si", 0.8512, 0.2861, 0.5222], ["O", 0.3149, 0.4682, 0.9657], ["Hf", 0.0642, 0.4062, 0.6663], ["O", 0.0385, 0.7313, 0.8663], ["O", 0.4674, 0.6583, 0.9376], ["O", 0.9265, 0.6199, 0.5871], ["Hf", 0.8187, 0.5751, 0.5416], ["O", 0.3566, 0.1183, 0.5588], ["O", 0.5712, 0.1189, 0.8047], ["O", 0.6255, 0.1341, 0.455]]}, "definitions": "The barrier for holes is the channel's valence edge less the insulator's, and that for electrons is the insulator's conduction edge less the channel's. By our own rule, the glass's valence edge passes over one filled level for every 20 anions, which in oxides usually puts it 0.2 to 0.7 eV under the highest, and with nitrogen can put it further. Its conduction edge passes over up to as many empty levels that are spread over fewer than ten atoms.", "run_times": ["r²SCAN and HSE06 on the channel's crystal in our DFT code (8 atoms): 44 s on 16 vCPUs (Intel Xeon).", "melt, quench and vibrations of the glass with PET-MAD, 6 runs (102 atoms): 1,969 to 2,621 s each on 4 vCPUs (AMD EPYC).", "r²SCAN relaxation of the glass in our DFT code, 6 runs (102 atoms): 174 to 953 s each on 16 vCPUs (AMD EPYC, Intel Xeon).", "levels of the glass in our DFT code, once with HSE06 and twice with dielectric-dependent PBE0, 6 runs (102 atoms): 341 to 704 s each on 16 vCPUs (AMD EPYC, Intel Xeon).", "melt and quench of the insulator on the channel with PET-MAD, 10 runs (233 atoms): 659 to 1,211 s each on 16 vCPUs (AMD EPYC, Intel Xeon).", "r²SCAN relaxation of the stack in our DFT code, 10 runs (233 atoms): 395 to 790 s each on 16 vCPUs (Intel Xeon)."]}